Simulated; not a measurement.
{"film": "amorphous In–Ga–Zn oxide (In:Ga:Zn = 1:3:6)", "defect": "an oxygen vacancy", "method": "Plane-wave PAW DFT in VASP 6.6.1, with the potentials In_d, Ga_d_GW, Zn, O and H, at 450 eV, in a periodic amorphous cell of about 72 metal atoms, made self-consistent at the one k-point (¼, ¼, ¼). Each run begins with a rough one in PBEsol, which in a charged cell gives a BRMIX warning, as it starts from neutral atoms. Every run is a single point at a structure that r²SCAN relaxed in our DFT code, in a cell that a learned potential had quenched. A defect's structure is a minimum from a search about one site. It needn't be the lowest there, nor its charge the stable one. The cell has one defect for about 100 O, and a uniform background cancels any charge. Its O are matched to the perfect film's by the least movement, which also names any vacant site, and a distance from the defect is from the nearest of that site and its H. The O K edge is the absorption of X-rays by one O's 1s electron, in the dipole approximation, as the mean of three polarisations. The cell is made self-consistent, without spin, with a whole 1s electron or half of one taken from that O and from the cell, in the meta-GGA r²SCAN or LAK. With that density held, the empty levels are found at four special k-points. A line's energy is its level, plus the cost in total energy of the whole hole in the same functional, plus one constant for each method, which puts crystalline ZnO's highest peak at 537.6 eV, the median of seven published spectra, which span 1.1 eV. Lines are Gaussians, 1 eV wide at half height, and there are no vibrations or excitations of a second electron. Everything is for 528 to 548 eV. The edge is where the cross-section first reaches 0.25 Mb, the mean energy is weighted by it, and a peak is a maximum that stands out by 3% of the highest. An initial-state shift is the depth of r²SCAN's 1s level with no hole, less the mean in the perfect cell. For that, the levels of the half of the atoms that lie furthest from the defect are aligned with the perfect cell's. The O is the hydroxyl's, or at a vacancy the one within 4 Å whose level the vacancy changes most, up or down. It's compared with the O at the same site of the perfect film. A film's spectrum would be the mean over all its O. In, Ga and Zn count as bonded to O within 2.65, 2.35 and 2.5 Å, and to H within 2.45, 2.2 and 2.25, and H to O within 1.3.", "film's_making": "The film is modelled by 8 cubic, periodic and stoichiometric cells of 154 atoms, with no surface and no hydrogen of their own. A learned potential cooled each from a melt, at 10 K/ps from 1,900 to 700 K, at no pressure. r²SCAN relaxed the cells to zero pressure, though a cube keeps a shear stress of about 1 GPa, and aged them: it put a vacancy (neutral, and +2) or a proton at each O, or a hydride beside each metal atom, relaxed, undid that and relaxed again, and kept any form that was over 0.04 eV lower with no O–O or metal–metal bond. A wider search can still find lower ones. A sputtered or ALD film isn't made so, and its structure may differ.", "known_errors": "At three sites in r²SCAN with a whole hole, a 3×3×3 mesh in place of the four k-points changed the cross-section by 1% on average, and moved the edge and peaks by at most 0.1 eV, though a faint peak can come or go. No larger cell was tried, and no second code has repeated a spectrum.", "lab_check": "Six measured peaks of crystalline β-Ga₂O₃, In₂O₃ and Mg(OH)₂ were compared with our nearest ones. On the scale that we had fixed beforehand, from the highest peaks of ZnO and MgO, r²SCAN's with a whole hole were 1.0 eV off on average, or 30% of the peaks' spacing, which misses our bar of 15%. That matched different peaks of MgO, so after seeing the spectra we set the scale here on ZnO alone. On it the miss is 0.5 eV (15%) with a whole hole in either functional, which is no fresh test. Half a hole does as well on the oxides, but gives no separate first peak in the hydroxide. The heights weren't checked, and we found no measured spectrum of a film like these or of a defect.", "series": "O K edges: oxygen vacancies in amorphous In–Ga–Zn oxide (In:Ga:Zn = 1:3:6)", "cell": {"name": "cell 4, site 108, from a later search", "atoms_with_no_defect": "In7 Ga21 Zn42 O84", "side_Å": 12.47, "film's_density_g/cm³": 5.44}, "charge": "0", "metals_about_the_vacant_site_in_the_perfect_film": "InGa2Zn", "atoms_within_4_Å_of_the_defect_or_described_below,_by_their_numbers_in_this_cell,_xyz_in_Å": "the vacant site: 0.00 0.00 0.00; Ga 12: 0.46 0.57 -1.50; Ga 20: 0.56 -1.57 -0.18; Zn 37: -1.75 0.11 0.19; O 126: 1.24 1.98 -0.59; In 0: 1.07 1.97 1.57; O 73: -0.32 -2.62 1.06; O 82: -2.29 1.70 -0.85; O 103: 2.45 -1.66 -0.35; O 147: -1.04 0.17 -2.79; O 97: 1.97 0.24 2.23; O 135: -2.49 -1.50 -0.72; O 93: -0.01 -2.43 -1.76; O 124: -2.51 0.25 1.91; Ga 21: -1.51 -1.58 -2.33; O 114: 1.63 0.13 -2.86; Zn 32: -1.21 0.30 3.35; Zn 57: 3.24 -0.89 1.39; O 122: -0.34 1.96 3.16; Zn 35: -1.42 3.44 -0.36; O 139: -0.25 3.63 1.20; Zn 54: -2.07 -3.27 0.16", "about_this_form": ["The perfect film here is a lower form of the cell, to which the search for this defect led."], "O": "atom 126", "is": "the most changed O within 4 Å", "neighbours_(and_how_many_O_each_metal_has)": "Ga at 1.85 Å (3 O), Zn at 1.99 Å (4 O), In at 2.17 Å (5 O)", "from_the_defect_Å": 2.41, "in_the_perfect_film": "Ga at 1.83 Å (4 O), Zn at 1.96 Å (4 O), In at 2.24 Å (6 O)", "moved_from_there_Å": 0.28, "initial-state_shift_in_r²SCAN_eV": 0.27, "of_which_the_change_from_the_perfect_film_eV": 0.18, "absorption_in_the_perfect_film": {"cross-section_in_Mb_at_every_0.5_eV_from_528_eV": {"r²SCAN, whole hole": "0.00 0.00 0.00 0.00 0.00 0.02 0.07 0.17 0.48 0.95 1.08 1.00 0.87 0.85 0.82 0.69 0.62 0.57 0.52 0.51 0.53 0.53 0.55 0.55 0.48 0.46 0.48 0.46 0.40 0.36 0.34 0.35 0.37 0.42 0.48 0.48 0.46 0.48 0.52 0.52 0.49", "r²SCAN, half a hole": "0.00 0.00 0.00 0.00 0.01 0.04 0.09 0.20 0.45 0.79 1.07 1.10 1.06 1.10 0.96 0.84 0.77 0.69 0.65 0.65 0.63 0.63 0.68 0.65 0.58 0.60 0.59 0.52 0.44 0.40 0.40 0.41 0.45 0.51 0.53 0.53 0.55 0.57 0.57 0.55 0.51", "LAK, whole hole": "0.00 0.00 0.00 0.00 0.00 0.03 0.08 0.20 0.57 1.00 1.07 0.98 0.84 0.81 0.76 0.67 0.60 0.54 0.49 0.48 0.49 0.50 0.50 0.50 0.45 0.44 0.47 0.45 0.40 0.37 0.34 0.35 0.36 0.40 0.47 0.48 0.46 0.48 0.51 0.51 0.48"}, "peaks_in_eV_(and_Mb)": {"r²SCAN, whole hole": "532.9 (1.08), 539.2 (0.56), 545.2 (0.49), 547.3 (0.52)", "r²SCAN, half a hole": "533.3 (1.11), 534.4 (1.10), 539.1 (0.69), 546.8 (0.58)", "LAK, whole hole": "532.8 (1.08), 541.1 (0.47), 547.2 (0.52)"}, "edge_eV": {"r²SCAN, whole hole": 531.68, "r²SCAN, half a hole": 531.62, "LAK, whole hole": 531.6}, "mean_energy_eV": {"r²SCAN, whole hole": 538.66, "r²SCAN, half a hole": 538.74, "LAK, whole hole": 538.61}}, "absorption_with_the_defect": {"cross-section_in_Mb_at_every_0.5_eV_from_528_eV": {"r²SCAN, whole hole": "0.00 0.00 0.00 0.00 0.00 0.01 0.07 0.32 0.72 0.78 0.68 0.79 0.94 0.98 0.97 0.83 0.72 0.62 0.53 0.49 0.47 0.44 0.42 0.45 0.47 0.50 0.52 0.47 0.43 0.38 0.34 0.34 0.36 0.39 0.41 0.42 0.43 0.44 0.47 0.49 0.48", "r²SCAN, half a hole": "0.00 0.00 0.00 0.00 0.01 0.05 0.17 0.45 0.68 0.70 0.71 0.83 0.97 1.14 1.16 1.04 0.92 0.76 0.66 0.64 0.59 0.52 0.53 0.56 0.58 0.63 0.61 0.56 0.49 0.42 0.40 0.42 0.44 0.45 0.46 0.47 0.48 0.50 0.53 0.52 0.50", "LAK, whole hole": "0.00 0.00 0.00 0.00 0.00 0.01 0.09 0.38 0.75 0.74 0.68 0.83 0.96 0.96 0.92 0.79 0.68 0.59 0.49 0.45 0.44 0.40 0.39 0.42 0.44 0.47 0.50 0.47 0.42 0.37 0.34 0.34 0.36 0.39 0.41 0.42 0.43 0.45 0.47 0.48 0.46"}, "peaks_in_eV_(and_Mb)": {"r²SCAN, whole hole": "532.3 (0.81), 534.7 (0.99), 540.9 (0.52)", "r²SCAN, half a hole": "534.8 (1.19), 540.6 (0.63)", "LAK, whole hole": "532.2 (0.79), 534.1 (0.96), 541.0 (0.50)"}, "edge_eV": {"r²SCAN, whole hole": 531.41, "r²SCAN, half a hole": 531.17, "LAK, whole hole": 531.32}, "mean_energy_eV": {"r²SCAN, whole hole": 538.53, "r²SCAN, half a hole": 538.54, "LAK, whole hole": 538.48}}, "change_from_the_perfect_film_eV": {"edge": {"r²SCAN, whole hole": -0.28, "r²SCAN, half a hole": -0.45, "LAK, whole hole": -0.27}, "mean energy": {"r²SCAN, whole hole": -0.14, "r²SCAN, half a hole": -0.2, "LAK, whole hole": -0.13}}, "run_times": ["r²SCAN ground state, with core levels and field gradients, in VASP, 2 runs (153 to 154 atoms): 673 to 873 s each on 16 vCPUs (AMD EPYC).", "r²SCAN single point with a core hole, and its absorption at that density, in VASP, 2 runs (153 to 154 atoms): 1,991 to 2,014 s each on 16 vCPUs (AMD EPYC).", "r²SCAN single point with half a core hole, and its absorption at that density, in VASP, 2 runs (153 to 154 atoms): 1,547 to 1,979 s each on 16 vCPUs (AMD EPYC, Intel Xeon).", "LAK single point with a core hole, and its absorption at that density, in VASP, 2 runs (153 to 154 atoms): 1,971 to 2,151 s each on 16 vCPUs (AMD EPYC).", "LAK ground state, with core levels and field gradients, in VASP, 2 runs (153 to 154 atoms): 563 to 696 s each on 16 vCPUs (AMD EPYC, Intel Xeon)."]}